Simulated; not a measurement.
{"formula": "Sr3Cr2O8", "space_group": "R-3m", "property": "relaxed structure and ground state", "method": {"name": "RPBE", "program": "dft", "in_general": "The crystal is relaxed with density functional theory in a plane-wave PAW code, using RPBE, a GGA functional, with spin. DFT starts from a learned potential's guess (PET-MAD or PET-OMat) where that lies near the starting structure, and from the starting structure too where the guess goes far. A few collinear magnetic orders are tried wherever a moment survives, and the relaxation keeps the starting symmetry unless such an order lowers it. All this is at 0 K, for perfectly ordered crystals, without zero-point energy, spin–orbit coupling, a Hubbard U or long-range dispersion forces.", "caveats": ["The ground state's runs didn't search the filling of the open d or f shell, so a state of lower energy, perhaps with a gap, may have been missed."]}, "caution": "Some of these results are doubtful; see the notes after them.", "values": {"volume_Å3_per_atom": 14.94, "density_g_per_cm3": 4.23, "formation_energy_eV_per_atom": -2.36, "band_gap_eV": 0.0, "magnetic_order": "ferromagnetic", "net_spin_moment_μB_per_formula_unit": 2.0, "largest_atomic_spin_moment_μB": 0.74}, "structure": {"cell": {"a": 5.734, "c": 20.464}, "sites": [["Sr", "3a", 0, 0, 0], ["Sr", "6c", 0, 0, 0.2035], ["Cr", "6c", 0, 0, 0.4057], ["O", "6c", 0, 0, 0.323], ["O", "18h", 0.1697, 0.8303, 0.1007]], "relaxed_in": "RPBE", "starting_structure": "a measured one from the Crystallography Open Database", "before_relaxation": {"space_group": "R-3m", "cell": {"a": 5.562, "c": 20.221}, "sites": [["Sr", "3a", 0, 0, 0], ["Sr", "6c", 0, 0, 0.203], ["Cr", "6c", 0, 0, 0.405], ["O", "6c", 0, 0, 0.323], ["O", "18h", 0.164, 0.836, 0.103]]}}, "measured": ["Measured at an unlisted temperature: a = 5.562 Å and c = 20.221 Å (Cuno and Müller-Buschbaum, Zeitschrift für anorganische und allgemeine Chemie, 1989; COD 2002131). The relaxed volume is 7.6% larger. In the measured cell, the relaxed fractional coordinates put every atom within 0.08 Å of its measured place."], "notes_on_the_results": {"notes": ["Relaxed Sr₃Cr₂O₈: space group R-3m, 13 atoms in the primitive cell, 14.94 Å³ per atom, 4.23 g/cm³", "Neighbours: Sr1 has 12 O (6 at 2.66 and 6 at 3.32 Å) [distorted SrO₁₂ icosahedron]. Sr2 has 10 O (1 at 2.45, 3 at 2.70 and 6 at 2.93 Å). Cr has 4 O (1 at 1.69 and 3 at 1.72 Å) [CrO₄ tetrahedron]. O1 has 1 Cr at 1.69 Å and 4 Sr (1 at 2.45 and 3 at 3.32 Å). O2 has 1 Cr at 1.72 Å and 4 Sr (1 at 2.66, 1 at 2.70 and 2 at 2.93 Å). The shortest Sr–Cr distance is 3.51 Å, Sr–Sr 3.64 Å and Cr–Cr 3.86 Å.", "Formation energy: −2.360 eV per atom, from fcc Sr (space group Fm-3m, ferromagnetic in RPBE, unlike the real metal), antiferromagnetic bcc Cr (space group Im-3m) and O₂ molecules.", "Magnetism: ferromagnetic, with a net moment of 2.00 μB per formula unit (μ₀M = 0.120 T). The moments within atomic spheres, whose radii are about 0.4 of each atom's shortest bond and so grow with it, are Cr 0.74 μB.", "This is the lowest state found from 18 collinear starts. On the structure relaxed from parallel spins, rougher runs with fewer k-points give the states these energies in meV per Cr, by the share of Cr–Cr pairs that are opposed: parallel, 0; none at 3.86 Å and all at 4.44 Å, +11.1; all at 3.86 Å and none at 4.44 Å, +12.6; none at 3.86 Å and 1/3 at 4.44 Å, +14.7. With the full k-points, and relaxed only where that promised a gain, the best other state lies 10.8 meV per Cr higher. The list leaves out further states, from +16.8 up.", "The Cr ions lie on a symmetry axis with their d level partly filled. Uniform strains that split it led to no clearly lower state, but no run started from a Jahn–Teller distortion that alternates from ion to ion. So RPBE could have missed a gap that needs such a distortion, or an order of the orbitals or charges.", "Band gap (RPBE): none, so it is a metal. The density of states at the Fermi level, averaged over about 0.1 eV, is 0.80 per eV per atom. Its spin polarisation is 100%, in favour of the majority spin. It is a half-metal: the minority spin has a gap of 3.45 eV, with the Fermi level 2.64 eV above the gap's lower edge."]}, "run_times": {"this_calculation": ["RPBE single point, 18 runs: from 4 s (13 atoms, 108 k-points, light settings) to 40 s (13 atoms, 108 k-points, spin-polarised, light settings) on 4 vCPUs, summing to 6.0 min.", "RPBE single point, 8 runs (spin-polarised): from 8 s (26 atoms, 54 k-points, light settings) to 56 s (26 atoms, 392 k-points) on 16 vCPUs, summing to 2.6 min.", "RPBE relaxation, 3 runs (13 atoms, spin-polarised): from 43 s (245 k-points, 8 steps) to 2.4 min (200 k-points, 12 steps) on 16 vCPUs (Intel Xeon), summing to 4.3 min.", "RPBE single point with band energies, 3 runs (13 atoms, 784 k-points, spin-polarised): from 21 s (bands at 11 k-points) to 35 s (bands at 154 k-points) on 16 vCPUs (Intel Xeon), summing to 82 s.", "Together these used 2.6 vCPU-hours."]}}